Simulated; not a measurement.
{"formula": "RuIr5Ga6", "space_group": "Immm", "property": "electric field gradients and quadrupole couplings", "method": {"name": "r²SCAN", "program": "dft", "known_error": "These runs use's own PAW data, which differ from the ground state's."}, "notes": ["The gradients are for atoms at rest. Vzz is the tensor's principal value of largest size. A coupling is the size of eQVzz/h, for the isotope's tabulated quadrupole moment Q (Stone, IAEA, INDC(NDS)-0833, 2021). A site's number counts its element's sites in the structure's order.", "Spin–orbit coupling is left out, which can move the gradients at and beside Ir. In our tests it moved some heavy elements' by next to nothing, and Bi's in Bi₂Se₃ by over half."], "caution": "Some of these results are doubtful; see the notes after them.", "values": {"sites": {"Ru": {"Vzz_1e21_V_per_m2": -1.26, "asymmetry": 0.74, "isotope": "101Ru", "quadrupole_coupling_size_MHz": 14.0, "highest_NQR_line_MHz": 3.87}, "Ir1": {"Vzz_1e21_V_per_m2": -6.9, "asymmetry": 0.01, "Vzz_axis": "along b", "isotope": "191Ir", "quadrupole_coupling_size_MHz": 136, "highest_NQR_line_MHz": 68.1}, "Ir2": {"Vzz_1e21_V_per_m2": 1.52, "asymmetry": 0.75, "Vzz_axis": "along b", "isotope": "191Ir", "quadrupole_coupling_size_MHz": 30.0, "highest_NQR_line_MHz": 16.3}, "Ir3": {"Vzz_1e21_V_per_m2": 3.62, "asymmetry": 0.06, "Vzz_axis": "along b", "isotope": "191Ir", "quadrupole_coupling_size_MHz": 71.5, "highest_NQR_line_MHz": 35.8}, "Ga1": {"Vzz_1e21_V_per_m2": 0.76, "asymmetry": 0.95, "isotope": "69Ga", "quadrupole_coupling_size_MHz": 3.15, "highest_NQR_line_MHz": 1.8}, "Ga2": {"Vzz_1e21_V_per_m2": -0.57, "asymmetry": 0.16, "isotope": "69Ga", "quadrupole_coupling_size_MHz": 2.36, "highest_NQR_line_MHz": 1.18}}}, "structure": {"cell": {"a": 4.265, "b": 6.036, "c": 12.8}, "sites": [["Ru", "2a", 0, 0, 0], ["Ir", "2d", 0.5, 0, 0.5], ["Ir", "4i", 0, 0, 0.3335], ["Ir", "4j", 0.5, 0, 0.1693], ["Ga", "4h", 0, 0.2546, 0.5], ["Ga", "8l", 0, 0.2476, 0.1648]], "relaxed_in": "r²SCAN", "starting_structure": "a calculated one from the Alexandria database"}, "ground_state": {"method": "r²SCAN", "program": "dft", "energy_above_hull_meV_per_atom": 0, "magnetic_order": "none"}, "notes_on_the_results": {"notes": ["At Ir2, a coarser mesh of k-points changes the gradient by 20%.", "At Ir3, a coarser mesh of k-points changes the gradient by 7%.", "By Löwdin's projections in the DFT code, Ir1's d orbitals hold 8.14 electrons, and dxy + dx²−y² − (dxz + dyz)/2 − dz² is 0.00, with z along the axis of Vzz; Ir2's d orbitals hold 8.14 electrons, and dxy + dx²−y² − (dxz + dyz)/2 − dz² is 0.00, with z along the axis of Vzz; Ir3's d orbitals hold 8.14 electrons, and dxy + dx²−y² − (dxz + dyz)/2 − dz² is 0.00, with z along the axis of Vzz. These counts move charge from anions to cations, so they compare only between sites with like neighbours, and to about 0.03 electron. A positive imbalance makes Vzz more positive, but uneven p orbitals, which aren't counted, often outweigh it.", "The gradient at Ir1, Ir2 and Ir3 is less sure than the known error says.", "At Ru, Ga1 and Ga2, a coarser mesh of k-points may change the gradient by up to a quarter, or by 0.04 × 10²¹ V/m² where it is small.", "Where the asymmetry is near 1, Vzz's sign and axis say little."]}, "run_times": {"this_property": ["r²SCAN single point with electric field gradients (12 atoms, 1,125 k-points): 47 s on 4 vCPUs (Intel Xeon).", "r²SCAN single point with electric field gradients on a coarser k-mesh as a check (12 atoms, 540 k-points): 28 s on 4 vCPUs (Intel Xeon).", "r²SCAN single point (12 atoms, 540 k-points): 75 s on 4 vCPUs (Intel Xeon).", "Together these used 10 vCPU-minutes."]}}